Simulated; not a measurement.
{"formula": "LaRuSi", "space_group": "P4/nmm", "property": "electric field gradients and quadrupole couplings", "method": {"name": "r²SCAN", "program": "dft", "known_error": "In our tests on 74 crystals, 83 quadrupole couplings of various elements lay typically 10% from the measured ones, and within 25% four times in five, though small ones can be far off."}, "notes": ["The gradients are for atoms at rest. Vzz is the tensor's principal value of largest size. A coupling is the size of eQVzz/h, for the isotope's tabulated quadrupole moment Q (Stone, IAEA, INDC(NDS)-0833, 2021)."], "caution": "Some of these results are doubtful; see the notes after them.", "values": {"sites": {"La": {"Vzz_1e21_V_per_m2": -4.88, "asymmetry": 0.0, "Vzz_axis": "along c (towards a neighbouring Si)", "isotope": "139La", "quadrupole_coupling_size_MHz": 24.3, "highest_NQR_line_MHz": 5.21}, "Ru": {"Vzz_1e21_V_per_m2": 4.47, "asymmetry": 0.0, "isotope": "101Ru", "quadrupole_coupling_size_MHz": 49.7, "highest_NQR_line_MHz": 14.9}, "Si": {"Vzz_1e21_V_per_m2": 0.07, "asymmetry": 0.0}}}, "structure": {"origin_choice": 2, "cell": {"a": 4.247, "c": 7.191}, "sites": [["La", "2c", 0.25, 0.25, 0.3132], ["Ru", "2a", 0.75, 0.25, 0], ["Si", "2c", 0.25, 0.25, 0.8373]], "relaxed_in": "r²SCAN", "starting_structure": "a measured one from the Crystallography Open Database"}, "ground_state": {"method": "r²SCAN", "program": "dft", "energy_above_hull_meV_per_atom": 0, "magnetic_order": "none"}, "notes_on_the_results": {"notes": ["At Ru and Si, a coarser mesh of k-points may change the gradient by up to a quarter, or by 0.04 × 10²¹ V/m² where it is small."]}, "run_times": {"this_property": ["r²SCAN single point with electric field gradients (6 atoms, 3,072 k-points): 7 s on 16 vCPUs (AMD EPYC).", "r²SCAN single point with electric field gradients (6 atoms, 1,440 k-points): 29 s on 4 vCPUs (AMD EPYC).", "Together these used 3.8 vCPU-minutes."]}}